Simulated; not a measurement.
{"formula": "La4GeP2", "space_group": "Cmcm", "property": "magnetic ground state among collinear orders", "method": {"name": "r²SCAN+rVV10", "program": "dft", "known_error": "On metals with no moment on V to Ni or in an f shell in our tests, it told rightly whether a magnet has a net moment or is an antiferromagnet in 4 of 7, gave moments to 7 of 18 that have no magnetic order, and made weak magnets' moments several times too large. Its competing phases and elements may have used any of our builds. Put on one zero, their energies agreed within 0.13 meV per atom in nine of ten, but about one magnetic run in fifty ended in another state."}, "notes": ["The moments are spins alone, and a site's is that within a sphere whose radius is about 0.4 of its atom's shortest bond.", "A label such as La2 counts that element's sites, in the structure's order."], "caution": "Some of these results are doubtful; see the notes after them.", "structure": {"cell": {"a": 4.279, "b": 13.794, "c": 14.202}, "sites": [["La", "4a", 0, 0, 0], ["La", "4c", 0, 0.4496, 0.25], ["La", "8f", 0, 0.2738, 0.6229], ["Ge", "4c", 0, 0.1073, 0.25], ["P", "8f", 0, 0.3625, 0.0609]], "relaxed_in": "r²SCAN+rVV10", "starting_structure": "a calculated one from the Alexandria database"}, "values": {"magnetic_order": "antiferromagnetic", "kind_of_order_is_decided_in_this_method": true, "net_moment_μB_per_formula_unit": 0.0, "site_moments_μB": {"La2": [0.09, -0.09], "La3": [0.04, -0.04], "Ge": [0.02, -0.02]}, "list_of_orders": [{"order": "the ground state's order (spins opposed in 1/3 of the La2–La2 pairs at 7.23 Å)", "energy_meV_per_magnetic_atom": -7.3}, {"order": "spins opposed in none of the La3–La3 pairs at 4.15 Å, none at 7.15 Å and 1/6 of the La2–La2 pairs at 7.23 Å", "energy_meV_per_magnetic_atom": -4.6}, {"order": "parallel spins", "energy_meV_per_magnetic_atom": 0}]}, "ground_state": {"method": "r²SCAN+rVV10", "program": "dft", "energy_above_hull_meV_per_atom": 36}, "notes_on_the_results": {"notes": ["By their coarse meshes of k-points, the list's energies can be several meV off.", "Spins are parallel out to 4.28 Å, and opposed in 1/3 of the La2–La2 pairs at 7.23 Å and in all at 8.41 Å. Each spin is spread over several atoms or lies between them. The spin density's absolute value adds up to 0.84 μB per formula unit, and the moments within atomic spheres, without their signs, to 0.19. The state that counts as parallel spins has a net moment of 0.80 μB per formula unit. DFT often gives a metal weak moments that the real one lacks, so this one's may not be real.", "This is the lowest state found from 20 collinear starts. The list's distances and energies, per magnetic atom, are from rougher runs with fewer k-points, on the structure relaxed from parallel spins. With the full k-points, and relaxed only where that promised a gain, this state lies 8.4 meV per magnetic atom below parallel spins. Relaxing this order promised next to no gain, so its structure is the one to which the parallel start relaxed. Most of the moment lies outside the spheres of the atoms that count as magnetic, so these energies aren't couplings between those atoms' spins. The list leaves out the starts that lost their opposed spins, or that were compared only on other k-points, and some higher states. The atoms that count as magnetic here are 1/4 of the La."]}}